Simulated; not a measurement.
{"reaction": "[Sr(H₂O)₉]²⁺ + C₂O₄²⁻ ⇌ [Sr(C₂O₄)(H₂O)₆] + 3 H₂O", "what": "Binding of C₂O₄²⁻, to give Sr(II) with 1 × oxalate, at a net charge of 0", "ligand": {"name": "oxalate", "as_a_neutral_molecule": "C₂H₂O₄", "SMILES_without_its_movable_protons,_and_with_its_donors_numbered": "[O-:1]C(=[O:2])C([O-:3])=[O:4]"}, "about": "An equilibrium in water at 25 °C and infinite dilution, of the sort that decides what wet etches, cleans and polishes dissolve and keep in solution. A complex here has one central atom, and is given in its lowest form found, with whatever number of bound waters that has. Ions and ligands are crossed to fill series, so many of these species would really precipitate, polymerise or react further, or form too slowly to be seen, and none of that is considered.", "series": ["Binding of C₂O₄²⁻, to give M(II) with 1 × oxalate, at a net charge of 0", "Binding of L, with a charge of −2, to give Sr(II) with 1 × L, at a net charge of 0", "Binding of C₂O₄²⁻, to give Sr(II) with n × oxalate, at a net charge of +2 − 2n"], "method": {"solvent": "There are two models of the water, both inside a continuum. The fuller one gives each solute 12 explicit outer waters, beyond any that are bound to its centre. The other has no outer waters. The continuum has no hydrogen bonds, and hydrates small or highly charged ions too weakly, so without outer waters a reaction that neutralises charge is often too favourable by many powers of ten.", "structures": "The learned potential OrbMol-v2, with a cheap continuum and corrections from DFT, searched the number of bound waters, the donors, the protons' places, the shape and the conformation. The lowest forms were then relaxed in B3LYP-D4 by PySCF, in C-PCM water with SMD's radii, with def2-SVP on H to F, def2-TZVP on heavier atoms (less the main groups' f functions), and diffuse functions on N, chalcogens and halogens. They were ranked by their free energy in ωB97M-V, the main method, less 8 kJ/mol for each bound water, which is our estimate of its gain from outer waters. The lowest was given outer waters, as were any close second and any likely form with one or two more bound waters, which may last only among outer ones. The lowest of those was then taken, by that method and the potential's vibrations, or by DFT's own where those were in doubt. It's used in every method. The model with no outer waters uses the form from which that cluster was begun, which needn't be its own lowest. Except under its clusters, a species is described below as it is with no outer waters.", "outer_waters": "The learned potential searched about 250 arrangements of the outer waters on that form, and B3LYP-D4 relaxed the whole of the likeliest cluster in which the solute keeps its protons and ligands. Its vibrations are from one-sided differences of DFT's forces, less the potential's estimate of their anharmonic error. A solute X has the chemical potential of X(H₂O)₁₂, less that of (H₂O)₁₂ at a twelfth of the liquid's concentration. One minimum so stands for the liquid's many arrangements. Bound waters may come off as it relaxes, which leaves more than 12 outer ones, and those further ones are subtracted at water's own chemical potential. The solute's conformation isn't searched again among the waters, so it may keep an inner hydrogen bond that they would really open. A free ligand, or an ion with only water's ligands, usually has the mean of two or three independent searches. Any CCSD(T) value with outer waters is ωB97M-V's, plus what CCSD(T) changes in the reaction without them, in which each proton is for this counted as H₃O⁺ less H₂O. There is none if a species has another form among the waters.", "free_energies": "All methods share the terms for nuclear motion: a rigid rotor with B3LYP-D4's unscaled harmonic vibrations, from differences of its forces, with Grimme's free-rotor entropy for modes under about 100 cm⁻¹. Small imaginary wavenumbers, which waters' nearly free turns often give, count as real. The terms include the spin's multiplicity and the symmetry number, which for a complex and its clusters is that of its donors on the nearest ideal polyhedron, halved if it's chiral and its ligand isn't. A linear complex has the whole molecule's, if that is larger. Other forms, conformers and orbital degeneracy aren't counted. Solutes are at 1 mol/L, and water is the pure liquid.", "energies": "Final energies are single points by PySCF, in the def2-TZVPD basis with density fitting, in SMD's continuum of water at 25 °C, with SMD18's radii for Br and I and at least 2 Å for each metal. Elements past Kr have def2's scalar-relativistic core potentials, and there is no other relativity, no spin–orbit coupling and no counterpoise correction. The second continuum is C-PCM, with 1.2 times the van der Waals radii (1.32 Å for H, and at least 2.4 Å for metals) and no surface tensions. The values in a vacuum are on the same structures. There most ions with two or more negative charges don't bind their last electrons, which only the basis holds in.", "water": "With outer waters, a water molecule's chemical potential is the step from (H₂O)₁₂ to (H₂O)₁₃, by the means of about 16 searches of each. Without them, it's that of one molecule in the continuum, at 55.34 mol/L.", "properties": "Charges, spins and Wiberg's bond orders are of ωB97M-V's orbitals in SMD, in intrinsic atomic orbitals that are built on the free atoms' Hartree–Fock orbitals. The frontier levels are that calculation's too, where the lowest empty one is often a diffuse state, and the dipole is about the centre of mass.", "tests": "Of 464 species that were searched again with twice the starts, 13 came out over 14 kJ/mol lower with outer waters, which is 2.5 powers of ten in a constant, and 13 as much higher. The largest fall was 25 kJ/mol. Of 925 searches of outer waters on ions that had several, 1 ended over 25 kJ/mol above their middle one, or the lower of two. Such a stray is left out, but wouldn't be noticed in a complex with a ligand, which nearly always has only one. In 189 reactions with no outer waters, ωB97M-V/def2-QZVPPD was 2.9 kJ/mol from the main method on average (4.2% of their free energies' mean size). In 189 reactions with no outer waters, ωB97M-V by Psi4 was 0.9 kJ/mol from the main method on average (1.3% of their free energies' mean size).", "runs": "The runs below include those on rival forms, whose warnings needn't apply to the forms that are used."}, "results": [{"model": "with 12 outer waters", "equation": "[Sr(H₂O)₉]²⁺ + C₂O₄²⁻ ⇌ [Sr(C₂O₄)(H₂O)₆] + 3 H₂O", "known_error": "Against 553 binding constants that were measured, or follow from measured constants, ωB97M-V's values with 12 outer waters were 2.5 powers of ten off on average (50% of their mean size), with a mean error of +1.8. The other methods' average misses were: PBE0-D3(BJ) 3.3, r²SCAN-D4 2.9, CCSD(T) 2.5 (on 131). Between like-charged cases that differ only in the ion or the ligand, the 2741 changes were off by 67% of their measured mean size, and 92% of the 1754 of a power of ten or more had the right sign. Within one oxidation state, the 2708 changes were off by 67% of their measured mean size, and 92% of the 1736 of a power of ten or more had the right sign. The check of ωB97M-V, whose marks were 2 powers of ten, 50% and 85%, was missed. For the 172 with a ligand that we class, like this one, as binding by two donors, the mean error was +2.3, with a standard deviation of 1.8. For the 77 with this case's charges, the mean error was +2.1, with a standard deviation of 2.1. For the 11 with this ion, the mean error was +0.3, with a standard deviation of 3.9. For the 9 with this ligand, the mean error was +1.9, with a standard deviation of 1.5.", "scatter": "Independent searches of one solute's outer waters scatter by about 6 kJ/mol, which here is a standard deviation of about 1.4 in the value.", "log₁₀ K of binding": {"ωB97M-V": 2.4, "PBE0-D3(BJ)": 5.2, "r²SCAN-D4": 3.5}, "agreement": "The 3 methods agree in sign, and span 2.8, or 117% of ωB97M-V's value. They share the structures and the model of the water, whose errors aren't in that spread."}, {"model": "with no outer waters", "equation": "[Sr(H₂O)₉]²⁺ + C₂O₄²⁻ ⇌ [Sr(C₂O₄)(H₂O)₆] + 3 H₂O", "known_error": "Against 553 binding constants that were measured, or follow from measured constants, ωB97M-V's values with no outer waters were 9.3 powers of ten off on average (185% of their mean size), with a mean error of +9.3. The other methods' average misses were: PBE0-D3(BJ) 10.0, r²SCAN-D4 10.1, LC-ωPBE-D3(BJ) 10.4, CCSD(T) 9.1 (on 188). Between like-charged cases that differ only in the ion or the ligand, the 2741 changes were off by 121% of their measured mean size, and 93% of the 1754 of a power of ten or more had the right sign. Within one oxidation state, the 2708 changes were off by 120% of their measured mean size, and 93% of the 1736 of a power of ten or more had the right sign. The check of ωB97M-V, whose marks were 2 powers of ten, 50% and 85%, was missed. For the 172 with a ligand that we class, like this one, as binding by two donors, the mean error was +9.8, with a standard deviation of 4.6. For the 77 with this case's charges, the mean error was +10.2, with a standard deviation of 3.4. For the 11 with this ion, the mean error was +4.6, with a standard deviation of 4.9. For the 9 with this ligand, the mean error was +8.8, with a standard deviation of 1.9.", "log₁₀ K of binding": {"ωB97M-V": 7.8, "PBE0-D3(BJ)": 7.9, "r²SCAN-D4": 7.1, "LC-ωPBE-D3(BJ)": 8.5}, "agreement": "The 4 methods agree in sign, and span 1.4, or 18% of ωB97M-V's value. They share the structures and the model of the water, whose errors aren't in that spread.", "in_another_continuum": {"ωB97M-V in C-PCM": 9.6}}], "free_energy's_parts_kJ_per_mol": {"ωB97M-V energy in a vacuum": -1243.9, "ωB97M-V SMD solvation": 1226.7, "B3LYP-D4 nuclear motion, with spin and symmetry": -27.2, "total with no outer waters": -44.4, "ωB97M-V change to the model with outer waters": 30.7, "total with 12 outer waters": -13.7}, "species": [{"species": "[Sr(H₂O)₉]²⁺", "spin": "singlet", "coordination_number": 9, "shape": "tricapped trigonal prismatic", "bonds_to_the_centre": [{"donor": "H₂O", "B3LYP-D4_lengths_Å": [2.649, 2.651, 2.651, 2.652, 2.655, 2.657, 2.689, 2.695, 2.705], "ωB97M-V_bond_orders": [0.05, 0.05, 0.05, 0.05, 0.05, 0.05, 0.04, 0.04, 0.04]}], "ωB97M-V_charges_e": {"Sr": 1.78, "H₂O, on average": 0.02}, "most_positive_proton": {"on": "O", "ωB97M-V_charge_e": 0.421, "B3LYP-D4_bond_length_Å": 0.969}, "ωB97M-V_levels_eV": {"highest filled": -11.911, "lowest empty": 0.243}, "ωB97M-V_dipole_D": 2.16, "ωB97M-V_SMD_solvation_energy_kJ_per_mol": -810.6, "B3LYP-D4_zero_point_energy_kJ_per_mol": 547.8, "B3LYP-D4_symmetric_stretch_of_the_bonds_to_the_centre_cm⁻¹": 219, "symmetry_number": 6, "searched": {"relaxations by the learned potential": 264, "constitutions ranked by DFT": 10, "forms that DFT began to relax": 6}, "other_forms": [{"form": "[Sr(H₂O)₈]²⁺", "spin": "singlet", "shape": "square antiprismatic", "donors": {"H₂O": 8}, "free_energy_above_it_with_no_outer_waters_kJ_per_mol": {"ωB97M-V": 1.1, "PBE0-D3(BJ)": -2.7, "r²SCAN-D4": 2.9, "LC-ωPBE-D3(BJ)": -4.3}}, {"form": "[Sr(H₂O)₇]²⁺", "spin": "singlet", "shape": "capped trigonal prismatic", "donors": {"H₂O": 7}, "free_energy_above_it_with_no_outer_waters_kJ_per_mol": {"ωB97M-V": 0.8, "PBE0-D3(BJ)": -6.0, "r²SCAN-D4": 3.9, "LC-ωPBE-D3(BJ)": -8.9}}], "forms_compared_with_outer_waters": {"about": "Each is from its own search, and as DFT left it. Their free energies are by ωB97M-V and the learned potential's vibrations, and are unsure by about 10 kJ/mol. ", "forms": [{"form": "[Sr(H₂O)₉]²⁺", "spin": "singlet", "shape": "capped square antiprismatic", "donors": {"H₂O": 9}, "free_energy_kJ_per_mol": 0}, {"form": "[Sr(H₂O)₇]²⁺", "spin": "singlet", "shape": "capped trigonal prismatic", "donors": {"H₂O": 7}, "free_energy_kJ_per_mol": 7}]}, "its_clusters_with_outer_waters": [{"hydrogen_bonds_given_to_the_outer_waters": 16, "hydrogen_bonds_taken_from_them": 8, "ωB97M-V_charge_on_them_e": 0.35, "B3LYP-D4_bonds_to_the_centre_Å": {"H₂O": [2.667, 2.672, 2.692, 2.709, 2.725, 2.726, 2.738, 2.742, 2.793]}, "ωB97M-V_chemical_potential_less_that_with_no_outer_waters_kJ_per_mol": 20.3}, {"hydrogen_bonds_given_to_the_outer_waters": 15, "hydrogen_bonds_taken_from_them": 6, "ωB97M-V_charge_on_them_e": 0.44, "B3LYP-D4_bonds_to_the_centre_Å": {"H₂O": [2.648, 2.669, 2.695, 2.701, 2.701, 2.717, 2.749, 2.789, 2.792]}, "ωB97M-V_chemical_potential_less_that_with_no_outer_waters_kJ_per_mol": 24.8}]}, {"species": "C₂O₄²⁻", "spin": "singlet", "ωB97M-V_most_negative_donor's_charge_e": -0.78, "ωB97M-V_levels_eV": {"highest filled": -8.676, "lowest empty": 1.176}, "ωB97M-V_dipole_D": 0.0, "ωB97M-V_SMD_solvation_energy_kJ_per_mol": -932.7, "B3LYP-D4_zero_point_energy_kJ_per_mol": 61.3, "symmetry_number": 4, "searched": {"relaxations by the learned potential": 176, "constitutions ranked by DFT": 1, "forms that DFT began to relax": 2}, "its_clusters_with_outer_waters": [{"hydrogen_bonds_given_to_the_outer_waters": 0, "hydrogen_bonds_taken_from_them": 8, "ωB97M-V_charge_on_them_e": -0.58, "ωB97M-V_chemical_potential_less_that_with_no_outer_waters_kJ_per_mol": -24.8}, {"hydrogen_bonds_given_to_the_outer_waters": 0, "hydrogen_bonds_taken_from_them": 8, "ωB97M-V_charge_on_them_e": -0.53, "ωB97M-V_chemical_potential_less_that_with_no_outer_waters_kJ_per_mol": -19.6}, {"hydrogen_bonds_given_to_the_outer_waters": 0, "hydrogen_bonds_taken_from_them": 8, "ωB97M-V_charge_on_them_e": -0.59, "ωB97M-V_chemical_potential_less_that_with_no_outer_waters_kJ_per_mol": -25.5}]}, {"species": "[Sr(C₂O₄)(H₂O)₆]", "spin": "singlet", "coordination_number": 8, "shape": "square antiprismatic", "bonds_to_the_centre": [{"donor": "carboxyl O of C₂O₄", "B3LYP-D4_lengths_Å": [2.533, 2.552], "ωB97M-V_bond_orders": [0.07, 0.06]}, {"donor": "H₂O", "B3LYP-D4_lengths_Å": [2.625, 2.631, 2.64, 2.646, 2.648, 2.649], "ωB97M-V_bond_orders": [0.05, 0.05, 0.05, 0.04, 0.05, 0.05]}], "ωB97M-V_charges_e": {"Sr": 1.77, "C₂O₄": -1.92, "H₂O, on average": 0.02}, "most_positive_proton": {"on": "O", "ωB97M-V_charge_e": 0.422, "B3LYP-D4_bond_length_Å": 0.97}, "ωB97M-V_levels_eV": {"highest filled": -9.31, "lowest empty": 0.394}, "ωB97M-V_dipole_D": 33.46, "ωB97M-V_SMD_solvation_energy_kJ_per_mol": -424.2, "B3LYP-D4_zero_point_energy_kJ_per_mol": 431.5, "symmetry_number": 1, "searched": {"relaxations by the learned potential": 660, "constitutions ranked by DFT": 82, "forms that DFT began to relax": 12}, "other_forms": [{"form": "[Sr(C₂O₄)(H₂O)₇]", "spin": "singlet", "shape": "square antiprismatic", "donors": {"carboxyl O of C₂O₄": 1, "H₂O": 7}, "free_energy_above_it_with_no_outer_waters_kJ_per_mol": {"ωB97M-V": 16.0, "PBE0-D3(BJ)": 12.9, "r²SCAN-D4": 9.1, "LC-ωPBE-D3(BJ)": 19.3}}, {"form": "[Sr(C₂O₄)(H₂O)₆]", "spin": "singlet", "shape": "capped octahedral", "donors": {"carboxyl O of C₂O₄": 1, "H₂O": 6}, "free_energy_above_it_with_no_outer_waters_kJ_per_mol": {"ωB97M-V": 13.8, "PBE0-D3(BJ)": 5.5, "r²SCAN-D4": 7.3, "LC-ωPBE-D3(BJ)": 11.4}}], "B3LYP-D4_harmonic_wavenumbers_cm⁻¹": "20 29 32 39 50 62 67 70 75 79 80 87 88 97 101 108 116 118 128 134 158 163 172 176 183 189 194 204 209 217 222 225 237 263 332 339 349 354 362 365 384 464 501 566 761 866 884 1343 1454 1576 1577 1577 1578 1579 1585 1620 1626 3769 3769 3769 3770 3770 3771 3845 3847 3847 3849 3849 3850", "B3LYP-D4_atoms_Å": "Sr 0.000 0.000 0.000; O -0.743 -2.245 0.958; C -1.481 -2.318 1.984; O -1.878 -3.369 2.530; C -1.931 -0.938 2.615; O -1.519 0.104 2.025; O -2.650 -0.967 3.635; O -1.687 1.992 -0.430; O 0.827 1.151 -2.237; O 1.202 2.203 0.791; O -1.678 -0.957 -1.777; O 1.613 -1.733 -1.169; O 1.908 -0.522 1.761; H -1.670 -1.904 -1.987; H 0.951 3.063 0.421; H -1.839 2.342 -1.321; H 1.553 1.794 -2.209; H 1.661 -1.778 -2.137; H 1.907 -1.413 2.145; H 2.160 2.258 0.930; H -2.568 1.942 -0.028; H 1.994 0.072 2.523; H 0.980 0.641 -3.047; H -1.864 -0.515 -2.620; H 1.562 -2.658 -0.882", "forms_compared_with_outer_waters": {"about": "Each is from its own search, and as DFT left it. Their free energies are by ωB97M-V and the learned potential's vibrations, and are unsure by about 10 kJ/mol. ", "forms": [{"form": "[Sr(C₂O₄)(H₂O)₆]", "spin": "singlet", "shape": "dodecahedral", "donors": {"carboxyl O of C₂O₄": 2, "H₂O": 6}, "free_energy_kJ_per_mol": 0}, {"form": "[Sr(C₂O₄)(H₂O)₇]", "spin": "singlet", "shape": "square antiprismatic", "donors": {"carboxyl O of C₂O₄": 1, "H₂O": 7}, "free_energy_kJ_per_mol": 6}]}, "its_clusters_with_outer_waters": [{"hydrogen_bonds_given_to_the_outer_waters": 12, "hydrogen_bonds_taken_from_them": 9, "ωB97M-V_charge_on_them_e": 0.12, "B3LYP-D4_bonds_to_the_centre_Å": {"carboxyl O of C₂O₄": [2.583, 2.588], "H₂O": [2.663, 2.674, 2.68, 2.681, 2.686, 2.721]}, "ωB97M-V_chemical_potential_less_that_with_no_outer_waters_kJ_per_mol": 2.8}], "the_first_cluster's_B3LYP-D4_atoms_Å": "Sr 0.000 0.000 0.000; O -0.037 -2.257 1.265; C 0.123 -2.102 2.503; O 0.915 -2.760 3.231; C -0.695 -0.951 3.169; O -0.895 0.059 2.422; O -1.088 -1.093 4.341; O -1.993 1.853 -0.011; O 0.446 1.383 -2.253; O 1.077 2.280 0.926; O -2.124 -0.897 -1.334; O 1.002 -1.789 -1.716; O 2.549 -0.405 0.723; H -1.912 -1.675 -1.907; H 0.401 2.973 1.119; H -2.375 1.908 -0.909; H 1.007 2.155 -2.025; H 1.537 -1.343 -2.412; H 2.798 -1.321 0.987; H 1.638 2.662 0.211; H -2.705 1.523 0.592; H 2.745 0.144 1.516; H 1.018 0.860 -2.858; H -2.372 -0.175 -1.951; H 1.566 -2.534 -1.387; O 2.466 -3.914 -0.839; H 3.277 -4.042 -1.353; H 2.771 -3.654 0.065; O -2.263 1.502 -2.774; H -2.599 1.861 -3.608; H -1.281 1.582 -2.804; O 2.675 1.328 2.878; H 3.459 1.886 2.986; H 2.068 1.825 2.270; O -1.019 4.016 1.294; H -0.965 4.808 0.739; H -1.494 3.343 0.745; O 2.536 -0.893 4.668; H 1.966 -1.569 4.248; H 2.517 -0.136 4.048; O -4.024 -1.551 0.530; H -4.888 -1.626 0.099; H -3.388 -1.338 -0.198; O 3.098 -2.969 1.633; H 2.343 -3.036 2.273; H 3.904 -3.149 2.139; O 2.504 3.024 -1.291; H 2.981 3.849 -1.461; H 3.167 2.293 -1.353; O 3.926 0.691 -1.350; H 3.507 0.236 -0.572; H 4.884 0.603 -1.235; O -1.177 -3.020 -2.763; H -0.306 -2.636 -2.487; H -1.210 -2.915 -3.726; O 2.405 -0.178 -3.434; H 2.828 -0.346 -4.289; H 3.114 0.115 -2.810; O -3.527 0.768 1.959; H -3.811 -0.064 1.513; H -2.636 0.547 2.314"}], "run_times": ["a search by a learned potential (OrbMol-v2, with a cheap continuum), with single points by B3LYP-D4 in C-PCM water in PySCF, 3 runs (3 to 28 atoms): 18 to 213 s each on 8 vCPUs (AMD EPYC, Intel Xeon).", "relaxation of the likeliest forms by B3LYP-D4 in C-PCM water, in PySCF (28 atoms): 1,068 s on 8 vCPUs (AMD EPYC).", "a search by a learned potential (OrbMol-v2, with a cheap continuum), with single points and forces by B3LYP-D4 in C-PCM water in PySCF (28 atoms): 364 s on 8 vCPUs (AMD EPYC).", "relaxation of the likeliest forms by B3LYP-D4 in C-PCM water, in PySCF, 2 runs (3 to 6 atoms): 17 to 27 s each on 4 vCPUs (AMD EPYC).", "vibrations by B3LYP-D4 in C-PCM water, in PySCF, 2 runs (3 to 6 atoms): 5 to 36 s each on 4 vCPUs (AMD EPYC).", "def2-TZVPD single points in PySCF, in four functionals in SMD water, and in ωB97M-V also in C-PCM and a vacuum, 11 runs (3 to 28 atoms): 11 to 1,086 s each on 4 vCPUs (AMD EPYC, Intel Xeon).", "vibrations by B3LYP-D4 in C-PCM water, in PySCF, 6 runs (22 to 28 atoms): 413 to 1,327 s each on 16 vCPUs (AMD EPYC, Intel Xeon).", "a search of outer waters by a learned potential (OrbMol-v2, with a cheap continuum), 9 runs (42 to 64 atoms): 415 to 1,968 s each on 32 vCPUs (AMD EPYC, Intel Xeon).", "relaxation with outer waters by B3LYP-D4 in C-PCM water, in PySCF, 7 runs (42 to 64 atoms): 591 to 2,362 s each on 16 vCPUs (AMD EPYC, Intel Xeon).", "def2-TZVPD single points in PySCF, in three functionals in SMD water, 4 runs (61 to 64 atoms): 872 to 1,428 s each on 32 vCPUs (AMD EPYC, Intel Xeon).", "def2-TZVPD single points in PySCF, in three functionals in SMD water, 5 runs (42 to 58 atoms): 539 to 1,082 s each on 16 vCPUs (AMD EPYC).", "vibrations with outer waters by B3LYP-D4 in C-PCM water, in PySCF, 12 runs (42 to 64 atoms): 1,340 to 2,888 s each on 32 vCPUs (AMD EPYC, Intel Xeon).", "a search by a learned potential (OrbMol-v2, with a cheap continuum), with single points by B3LYP-D4 in C-PCM water in PySCF (31 atoms): 654 s on 16 vCPUs (AMD EPYC).", "relaxation of the likeliest forms by B3LYP-D4 in C-PCM water, in PySCF, 2 runs (28 atoms): 603 to 1,345 s each on 16 vCPUs (AMD EPYC).", "a search by a learned potential (OrbMol-v2, with a cheap continuum), with single points and forces by B3LYP-D4 in C-PCM water in PySCF, 2 runs (28 to 31 atoms): 682 to 800 s each on 16 vCPUs (AMD EPYC).", "def2-TZVPD single points in PySCF, in four functionals in SMD water, and in ωB97M-V also in C-PCM and a vacuum, 2 runs (28 atoms): 803 to 846 s each on 8 vCPUs (AMD EPYC).", "relaxation with outer waters by B3LYP-D4 in C-PCM water, in PySCF, 2 runs (61 to 64 atoms): 955 to 2,057 s each on 32 vCPUs (AMD EPYC)."]}